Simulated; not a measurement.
{"formula": "Cu2ZnSnSe4", "space_group": "I-4", "property": "orbital make-up of the electronic states", "method": {"name": "r²SCAN, with Löwdin's projections of the states", "program": "our DFT code", "known_error": "In our tests on 61 crystals, our DFT code and VASP agreed within 0.05 eV on a centre and 1 point on a share nine times in ten, but another choice of orbitals often changes a share by 10 to 60% of itself, and typically moves a centre by 0.1 eV, or by 0.3 for an early metal's d and 0.7 for a metal's p."}, "notes": ["Our DFT code projects the states on free atoms' orbitals, made orthogonal by Löwdin's method, and our own script averages over energy, so counts and shares are approximate.", "A shell's centre is the mean energy of the middle 80% of its filled states, over all its element's atoms, and its marks are the means around their 10% and 90% points. Its count includes its share of the bonds, so a formally empty shell has one too.", "In our tests against measurement (in arXiv:1505.05245 and arXiv:2007.11150), r²SCAN put the d states of Zn and Cd 1.6 to 3.2 eV too high.", "Energies are from the valence-band top, and states are counted down to −12 eV, or −17 for Zn 3d, Sn 5s, Sn 5p and Se 4p. A shell may have gaps between its marks, so its centre is a mean and needn't be a level. Weight in a distant band can pull a mark far out, and the centre too.", "The shares of the highest filled and the lowest empty state are means over any states that are degenerate with them. Those within 0.3 eV can differ, since a flatter band nearby can outweigh that state.", "The rest of the states lies in shells that aren't named, such as most elements' outer s, or in no orbital, as between the atoms. At the lowest empty state it is so large that the named shells are a poor description. Most metals' empty p shells aren't projected on, so their neighbours' counts and shares take in part of that weight.", "These states are calculated without spin–orbit coupling, which would split Se 4p and Sn 5p, and could mix or swap the make-up of the band edges.", "The remaining notes are on the crystal's structure and ground state.", "r²SCAN puts Cu's and Ag's filled d levels too high, so such a compound's gap is typically 0.6 to 1.1 eV too narrow, and can close."], "caution": "Some of these results are doubtful; see the notes after them.", "structure": {"cell": {"a": 5.7, "c": 11.378}, "sites": [["Cu", "2a", 0, 0, 0], ["Cu", "2c", 0, 0.5, 0.25], ["Zn", "2b", 0, 0, 0.5], ["Sn", "2d", 0, 0.5, 0.75], ["Se", "8g", 0.2333, 0.259, 0.1201]], "relaxed_in": "r²SCAN", "starting_structure": "a calculated one from the Materials Project"}, "values": {"filled_shells": {"Cu 3d": {"electrons_per_atom": 9.8, "centre_eV": -1.92, "lower_mark_eV": -3.6, "upper_mark_eV": -0.9}, "Zn 3d": {"electrons_per_atom": 10.0, "centre_eV": -7.39, "lower_mark_eV": -7.5, "upper_mark_eV": -7.0}, "Sn 5s": {"electrons_per_atom": 1.3, "centre_eV": -8.58, "lower_mark_eV": -14.4, "upper_mark_eV": -4.4}, "Sn 5p": {"electrons_per_atom": 2.0, "centre_eV": null, "lower_mark_eV": null, "upper_mark_eV": -1.9}, "Se 4p": {"electrons_per_atom": 4.8, "centre_eV": -3.75, "lower_mark_eV": -6.2, "upper_mark_eV": -1.0}}, "shares_within_0.3_eV_of_the_valence_band_top_percent": {"Se 4p": 51, "Cu 3d": 44, "Sn 5p": 1, "Zn 3d": 1, "the rest": 3}, "shares_within_0.3_eV_of_the_conduction_band_bottom_percent": {"Se 4p": 36, "Sn 5s": 17, "Cu 3d": 9, "the rest": 37}, "shares_of_the_highest_filled_state_percent": {"Se 4p": 55, "Cu 3d": 42, "Zn 3d": 1, "the rest": 2}, "shares_of_the_lowest_empty_state_percent": {"Se 4p": 27, "Sn 5s": 19, "Cu 3d": 5, "the rest": 48}}, "ground_state": {"method": "r²SCAN", "program": "our DFT code", "energy_above_hull_meV_per_atom": 6, "magnetic_order": "none"}, "notes_on_the_results": {"notes": ["Part of Sn 5p lies far down, among the s bands, which pull its lower mark down to −13.9 eV, and can pull its centre too, which comes out at −5.81 eV, so neither is given as a value.", "At the conduction-band bottom the band is so light that few k-points lie near it, so the shares within 0.3 eV of it may be off by 10 points."]}, "run_times": {"this_property": ["Our DFT code, r²SCAN single point with density of states (8 atoms, 7×7×7 k-mesh, 11×11×11 k-mesh for the density of states): 46 s on 16 vCPUs (Intel Xeon)."]}}